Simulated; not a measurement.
{"formula": "Tl5V3Cl12", "space_group": "P-62m", "property": "magnetic moments under pressure", "method": {"name": "r²SCAN+U+rVV10 (U = 1 eV on V), from cells of slightly less and more volume with the shape and atoms relaxed, at 0 K", "program": "dft", "known_error": "In our tests of r²SCAN on three strongly magnetic metals, the net moment's fall with pressure was within 12% of the measured one in two of them, but three times too small in YFe₂, and in 29 crystals whose d ln m/d ln V was 1 or more, another meta-GGA found no magnetic order in half, and typically differed by a factor of two in the rest."}, "notes": ["The values leave out spin–orbit coupling.", "The remaining notes are on the crystal's structure and ground state.", "r²SCAN+U+rVV10 can choose the wrong magnetic order, or give one to a crystal that really has none."], "caution": "The crystal's structure or ground state is in some doubt; see the notes after the results.", "values": {"log_moment_slope_with_log_volume": -0.03, "hydrostatic_bulk_modulus_GPa": 28.8}, "structure": {"cell": {"a": 12.767, "c": 3.754}, "sites": [["Tl", "2c", "1/3", "2/3", 0], ["Tl", "3f", 0.2823, 0, 0], ["V", "3g", 0.6654, 0, 0.5], ["Cl", "3f", 0.5361, 0, 0], ["Cl", "3f", 0.7961, 0, 0], ["Cl", "6k", 0.2202, 0.7801, 0.5]], "relaxed_in": "r²SCAN+U+rVV10 (U = 1 eV on V)", "starting_structure": "a calculated one from the Alexandria database"}, "ground_state": {"method": "r²SCAN+U+rVV10", "program": "dft", "energy_above_hull_meV_per_atom": 15, "magnetic_order": "ferromagnetic", "kind_of_order_is_decided_in_this_method": false}, "notes_on_the_results": {"notes": ["With 2% less and more volume (steps of 0.02 in ln V), and the shape and atoms relaxed, in the same magnetic order, the pressure changes by +0.60 and −0.55 GPa, which is a bulk modulus of 28.8 GPa. Each 1% of volume changes a by 0.35% and c by 0.30%.", "The integral of the spin density's size, which is 0.43 μB per atom, changes by +0.07% when squeezed and by −0.05% when stretched, so d ln m/d ln V is −0.03. The net moment doesn't change.", "The remaining notes are on the crystal's structure and ground state.", "The magnetic order is undecided, since the lowest states are too close to rank with confidence.", "The crystal comes out as a metal with its U, which suits insulators: a U favours moments, and an order of charges or orbitals that would open a gap can be missed."]}, "run_times": {"this_property": ["r²SCAN+U+rVV10 relaxation in a fixed cell, 5 runs (20 atoms, 208 k-points, spin-polarised): from 23 s (1 step) to 2.2 min (2 steps) on 16 vCPUs, summing to 4.8 min."]}}